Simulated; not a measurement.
{"fragment": "NH2CH2CH2NH2", "formula": "C2H8N2", "face": "NiAl(110)", "about": "Part of a network of reactions for the thermal atomic layer deposition of NiAl on itself. The slab was cut from the crystal at rev-vdW-DF2's lattice (a = 2.881 Å), and is 6.2 Å thick, with its lowest 50% of atoms held and Al and Ni outermost. In rev-vdW-DF2 it had the lowest surface energy of 8 endings of 5 low-index faces that aren't polar, each in its smallest cell, at chemical potentials midway between those of the film's equilibria with its two neighbouring solids. In rev-vdW-DF2's tests of this slab with Cl, CO and an adatom, a finer k-mesh than the energies' moved an energy of adsorption by up to 0.02 eV (1.2%), a wider cell (where the site was the same) by 0.01 eV (1.1%), and more held layers by 0.04 eV (2.9%), where the percentages are of those energies' mean size.", "method": "Plane-wave PAW DFT. rev-vdW-DF2 made the structures and vibrations, from starts that learned potentials proposed, and r²SCAN+rVV10, optB88-vdW and RPBE are single points on those structures. optB88-vdW is close kin to rev-vdW-DF2, so their agreement shows little, and RPBE has no dispersion, so it binds large fragments too weakly. A star marks what is adsorbed. Each fragment is alone in its cell on a clean face, where a film that grows is crowded and rough. Energies are electronic, with no zero-point energy unless they say so. The slab is Al32Ni32, with its lowest 32 atoms held, in a cell of 0.94 nm² by 22.5 Å, with a dipole correction. Its k-mesh is 2×2 shifted for structures and 3×3 for energies, which are extrapolated from a Gaussian smearing of 0.2 eV. Each energy had a search for lower electronic states. rev-vdW-DF2's also tested for a magnet, and the other methods have spin only where it found one. Free molecules and solids were relaxed in rev-vdW-DF2 too, in cells and meshes of their own, and each method has one cutoff for them and the slab. Atoms count as bonded within 1.22 times the sum of their covalent radii plus 0.1 Å, and hollows of different stacking aren't told apart. Wavenumbers are with the slab held still, so by the reduced mass the stretch of a bond to one of its atoms is too low, by up to about half where that atom is much the lighter.", "search": "The learned potential PET-MAD relaxed 112 starts, which were made by docking it at random sites. It then tried 64 changes to the lowest. Another learned potential relaxed 144 more starts. DFT relaxed 5 of the proposed structures.", "known_errors": ["Against 9 binding energies of H, O and small molecules on Ru, Rh and Ir, derived from measurements, the mean absolute error was 0.33 eV (29% of the mean size) in rev-vdW-DF2, 0.49 (43%) in r²SCAN+rVV10, 0.33 (29%) in optB88-vdW and 0.29 (25%) in RPBE. In rev-vdW-DF2, all of them were too strong. RPBE's error is mostly that of NH₃ and two alkanes, which it binds too weakly or not at all. In rev-vdW-DF2, 7 differences between them of over 0.2 eV (0.61 on average) were 25% off, and 100% had the right sign. So rev-vdW-DF2 missed our pass mark (0.2 eV and 25%, with differences under 50% off and 85% right in sign). Trends between faces are barely tested. No measured case had a halogen, a precursor or a large ligand, or was on Mo or a compound.", "A random 75 early fragments were searched again, about three times as hard and from another seed. In rev-vdW-DF2 that found a state over 0.1 eV lower (3% of a mean formation energy) in 6 of them, by at most 0.8 eV. The larger ones among them had had about 50 to 65 starts on PET-MAD, where later ones have 112."], "adsorption_energy_eV": {"reaction": "NH2CH2CH2NH2(g) → NH2CH2CH2NH2*", "rev-vdW-DF2": -1.54, "r²SCAN+rVV10": -1.71, "optB88-vdW": -1.57, "RPBE": -0.57, "range": "1.14 eV, 85% of their mean size (0.17 eV without RPBE)", "signs": "agree"}, "formation_energy_eV": {"reaction": "2 NH3(g) + 2 CH4(g) → NH2CH2CH2NH2* + 3 H2(g)", "rev-vdW-DF2": 0.88, "r²SCAN+rVV10": 0.99, "optB88-vdW": 0.83, "RPBE": 2.32, "range": "1.49 eV, 119% of their mean size (0.16 eV without RPBE)", "signs": "agree"}, "desorption": {"about": "Whole, by detailed balance with an ideal gas, assuming that every collision sticks with no barrier, on 15 sites a nm². It may react sooner. The adsorbate's atoms vibrate harmonically on a rigid slab, with imaginary modes and those under 50 cm⁻¹ raised to that, which understates the entropy of what is loosely bound.", "°C": [200, 300, 400], "rev-vdW-DF2_zero_point_change_on_adsorbing_eV": 0.1, "free_energy_of_adsorption_at_10_Pa_eV": {"rev-vdW-DF2": [-0.12, 0.16, 0.44], "r²SCAN+rVV10": [-0.29, -0.01, 0.27], "optB88-vdW": [-0.15, 0.13, 0.41]}, "log10_rate_constant_per_s": {"rev-vdW-DF2": [2.8, 5.4, 7.2], "r²SCAN+rVV10": [1.0, 3.9, 6.0], "optB88-vdW": [2.4, 5.1, 7.0], "range": [1.8, 1.5, 1.2]}, "unbound_at_this_structure_or_too_weakly_bound_for_a_rate_in": ["RPBE"]}, "in_rev-vdW-DF2": {"bonded": "N to 1 Al (×2)", "bonds_to_the_slab_Å": {"N1–Al(s)": [2.12], "N10–Al(s)": [2.12]}, "own_bonds_Å": {"N1–C4": 1.48, "C4–C7": 1.53, "C7–N10": 1.48}, "bader_charge_e": -0.15, "bader_charges_e": {"N1": -1.16, "C4": 0.31, "C7": 0.31, "N10": -1.16}, "work_function_eV": {"clean": 4.89, "with_it": 3.03}, "largest_move_of_a_slab_atom_Å": 0.13, "wavenumbers_cm-1": "60 76 102 150 159 278 283 373 413 552 600 818 879 934 1008 1014 1072 1101 1131 1231 1288 1299 1364 1391 1434 1439 1558 1558 2925 2926 2965 2971 3253 3255 3338 3339", "poses_and_their_eV_above_it_on_the_structures_mesh": [["N to 1 Al (×2)", 0.0], ["N to 1 Al (×2)", 0.07], ["N to 1 Al", 0.26], ["N to 1 Ni; N to 1 Al", 0.35]], "structure_Å": "N1 0.00 0.00 2.24; H2 0.05 -1.03 2.31; H3 -0.97 0.27 2.47; C4 0.97 0.61 3.18; H5 1.97 0.26 2.87; H6 0.78 0.24 4.20; C7 0.91 2.14 3.18; H8 -0.09 2.49 2.87; H9 1.10 2.51 4.20; N10 1.88 2.75 2.24; H11 2.85 2.48 2.47; H12 1.83 3.78 2.31; Al(s) 0.12 0.21 0.13; Al(s) 1.76 2.54 0.13"}, "run_times": ["a search for a fragment's poses with the learned potential PET-MAD (76 atoms): 426 s on 16 vCPUs (Intel Xeon).", "relaxations with a learned potential, and not DFT (76 atoms): 15 s on one shared H100.", "rev-vdW-DF2 relaxation of a slab, 6 runs (64 to 76 atoms): 23 to 301 s each on 16 vCPUs (AMD EPYC, Intel Xeon).", "rev-vdW-DF2 single point on a slab, with a search for lower electronic states, 3 runs (64 to 76 atoms): 11 to 157 s each on 16 vCPUs (AMD EPYC).", "r²SCAN+rVV10 single point on a slab, with a search for lower electronic states, 2 runs (64 to 76 atoms): 71 to 132 s each on 16 vCPUs (AMD EPYC, Intel Xeon).", "optB88-vdW single point on a slab, with a search for lower electronic states, 2 runs (64 to 76 atoms): 18 to 92 s each on 16 vCPUs (AMD EPYC, Intel Xeon).", "RPBE single point on a slab, with a search for lower electronic states, 2 runs (64 to 76 atoms): 17 to 29 s each on 16 vCPUs (AMD EPYC, Intel Xeon).", "rev-vdW-DF2 force constants of an adsorbate by finite differences in the DFT code, 2 runs (76 atoms): 352 to 430 s each on 16 vCPUs (AMD EPYC, Intel Xeon)."]}